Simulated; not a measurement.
{"material": "Ca3Al2Si2", "space_group": "Immm (71)", "method": "Plane-wave PAW DFT in our DFT code, on a perfect, fully ordered crystal, which may really be disordered, or stable only at another pressure or temperature. The main method, r²SCAN, relaxed it at 0 K within its space group, and searched its primitive cell for a lower electronic or magnetic state. Its Fermi surface is in r²SCAN, PBEsol, LAK (the meta-GGA of Lebeda, Aschebrock and Kümmel) and HSE06, all from that structure and any moments, with no further search. Spin–orbit coupling is left out unless it's named. The interpolated bands were cut into sheets at a row of energies, for a thermal mean at 295 K, and Chambers's formula was summed over the electrons' semiclassical orbits on them, without magnetic breakdown. Except in any section on phonons, the scattering isn't calculated. Every state is assumed to have either the same mean free path λ or the same relaxation time, whose size then cancels from the weak-field Hall coefficient. The Hall tensors for assumed scattering in r²SCAN, PBEsol, LAK and HSE06, at 295 and 0 K, and any bands' parts of them, come instead from further runs, in which our own code summed the weak-field limit of Chambers's formula over the sheets' triangles, with no orbits. Those sheets were cut at the usual accuracy.", "definitions": "The Hall tensor R is that of E = (R B) × J, and is negative for electrons. Its mean is a third of its trace. The Hall density is 1/|eR|, from that mean, and counts the carriers only for a single round pocket. ρλ is the resistivity times an equal path, and its mean is that of the mean conductivity. The Hall mobility is the size of the mean R over the mean resistivity, so in an anisotropic metal it mixes directions. It's left out where the anisotropy is extreme, or puts it above the mobility for every choice of axes. The ballistic conductance is per area of the named plane. x lies along a, y in the plane of a and b, and z at right angles to both.", "tests": "Our tests, as shares of a Hall tensor's largest component (or of 0.5e-10 m³/C, if that is more), for assumed scattering: in the main method, finer meshes and sheets moved about 4,000 metals' tensors at 0 K by a median 0.3%, about one in 100 by over 10%, and the worst by 56%. Our own sum over the triangles stands in for the orbits where the usual sheets failed, where ρλ differs over tenfold between directions, or where the tensors at 0 and 295 K lie very far apart. In PBEsol, VASP with BoltzTraP2 repeated 131 cells of up to 8 atoms within a median 2.5% for equal paths and 5% for equal times, though a tenth were over about 20% off, and the worst 73%. The finer settings moved the mean transverse magnetoresistance at 100 T nm by a median 0.3% of itself and up to 20%, where it's over 0.001%. HSE06's k-mesh is twice as coarse as the others', and neither it nor the phonons' meshes were tested.", "lab_check": "Our Hall coefficients missed their lab check, which was fixed beforehand for equal paths. In 15 nonmagnetic compounds at room temperature, two of them silicides and none an aluminide, the main method's differed from the measured ones by a median 59%, with one sign wrong, and 5 of 14 elements' signs were wrong too. For equal times the compounds' differed by 57%, with no sign wrong. With the phonons' own scattering they differed by 39%, with no sign wrong, in the 14 that gave a value. Most of the measurements are of films or were read off figures, and three doubtful ones were left out. Other studies of three of our worst misses, which we looked for only afterwards, differ from those used by up to tenfold and lie nearer to ours, so these figures may overstate our errors up to twofold.", "series": ["Crystals in Immm with 2 Al, 2 Si and 1+2 X in the primitive cell: Hall coefficients"], "doubts": ["Some of these results are doubtful; see the notes after them."], "with_the_phonons'_scattering": "Its phonons weren't calculated, so its stability is unchecked too.", "Hall_coefficient_at_295_K_for_assumed_scattering_1e-10_m3_C": {"r²SCAN": {"equal_mean_free_paths": {"field along a": 2.13, "field along b": 0.31, "field along c": 4.36, "mean": 2.27}, "equal_relaxation_times": {"field along a": 3.37, "field along b": -0.845, "field along c": 4.67, "mean": 2.4}}, "PBEsol": {"equal_mean_free_paths": {"field along a": 2.3, "field along b": -2.32, "field along c": 4.33, "mean": 1.44}, "equal_relaxation_times": {"field along a": 3.23, "field along b": -1.8, "field along c": 4.85, "mean": 2.09}}, "LAK": {"equal_mean_free_paths": {"field along a": 2.76, "field along b": 0.092, "field along c": 4.19, "mean": 2.35}, "equal_relaxation_times": {"field along a": 3.81, "field along b": -0.316, "field along c": 4.49, "mean": 2.66}}, "HSE06": {"equal_mean_free_paths": {"field along a": 1.76, "field along b": 0.445, "field along c": 4.27, "mean": 2.16}, "equal_relaxation_times": {"field along a": 2.26, "field along b": -0.705, "field along c": 4.29, "mean": 1.95}}}, "its_mean_for_equal_paths": {"sign": "All 4 methods with a value have it positive, though they share that assumption.", "range_across_methods_1e-10_m3_C": 0.91, "as_percent_of_their_mean_size": 44.0}, "from_that_mean": {"r²SCAN": {"sign": "as of holes", "Hall_density_1e22_per_cm3": 2.75, "Hall_density_per_atom": 0.673, "Hall_mobility_for_each_nm_of_path_cm2_V_s": 0.603}, "PBEsol": {"sign": "as of holes", "Hall_density_1e22_per_cm3": 4.34, "Hall_density_per_atom": 1.06, "Hall_mobility_for_each_nm_of_path_cm2_V_s": 0.39}, "LAK": {"sign": "as of holes", "Hall_density_1e22_per_cm3": 2.66, "Hall_density_per_atom": 0.65, "Hall_mobility_for_each_nm_of_path_cm2_V_s": 0.622}, "HSE06": {"sign": "as of holes", "Hall_density_1e22_per_cm3": 2.89, "Hall_density_per_atom": 0.707, "Hall_mobility_for_each_nm_of_path_cm2_V_s": 0.578}}, "by_band_in_r²SCAN_for_equal_paths": {"about": "The bands near the Fermi level, upwards in energy, but for those with next to no part. Two that a screw axis sticks together on a face of the zone count as one.", "bands": [{"percent_of_the_conductivity": 48.3, "part_of_the_mean_Hall_coefficient_1e-10_m3_C": 2.23}, {"percent_of_the_conductivity": 51.7, "part_of_the_mean_Hall_coefficient_1e-10_m3_C": 0.038}]}, "magnetoresistance": {"about": "The rise of the resistivity in a field, in % and to no finer than 0.001, for equal paths. It depends only on the field times the path. A mean is over fields and currents along x, y and z. These values have no lab check.", "transverse_mean": {"r²SCAN": {"100 T nm": 0.71, "1000 T nm": 29.0}, "PBEsol": {"100 T nm": 0.94, "1000 T nm": 32.0}, "LAK": {"100 T nm": 0.52, "1000 T nm": 27.0}, "HSE06": {"100 T nm": 0.64, "1000 T nm": 28.0}}, "longitudinal_mean": {"r²SCAN": {"100 T nm": 0.45, "1000 T nm": 13.0}, "PBEsol": {"100 T nm": 0.6, "1000 T nm": 17.0}, "LAK": {"100 T nm": 0.29, "1000 T nm": 11.0}, "HSE06": {"100 T nm": 0.4, "1000 T nm": 13.0}}, "in_r²SCAN_at_100_T_nm": {"field along x": {"current along x": 0.006, "current along y": 0.034, "current along z": 0.84}, "field along y": {"current along x": 0.017, "current along y": 0.12, "current along z": 2.8}, "field along z": {"current along x": 0.088, "current along y": 0.48, "current along z": 1.2}}}, "Fermi_surface": {"r²SCAN": {"rho_lambda_1e-16_ohm_m2": {"along a": 22.7, "along b": 31.0, "along c": 283.0, "mean": 37.6}, "mean_speed_1e5_m_s": 5.29, "ballistic_conductance_1e15_S_m2": {"(001)": 0.0628, "(100)": 0.267, "(010)": 0.216, "(110)": 0.257, "(101)": 0.261, "(011)": 0.212, "(111)": 0.254}}, "PBEsol": {"rho_lambda_1e-16_ohm_m2": {"along a": 22.1, "along b": 31.2, "along c": 244.0, "mean": 36.9}, "mean_speed_1e5_m_s": 4.99, "ballistic_conductance_1e15_S_m2": {"(001)": 0.0686, "(100)": 0.273, "(010)": 0.216, "(110)": 0.262, "(101)": 0.267, "(011)": 0.213, "(111)": 0.258}}, "LAK": {"rho_lambda_1e-16_ohm_m2": {"along a": 23.1, "along b": 30.4, "along c": 309.0, "mean": 37.8}, "mean_speed_1e5_m_s": 5.27, "ballistic_conductance_1e15_S_m2": {"(001)": 0.0591, "(100)": 0.263, "(010)": 0.22, "(110)": 0.254, "(101)": 0.257, "(011)": 0.216, "(111)": 0.251}}, "HSE06": {"rho_lambda_1e-16_ohm_m2": {"along a": 23.2, "along b": 30.0, "along c": 266.0, "mean": 37.4}, "mean_speed_1e5_m_s": 6.04, "ballistic_conductance_1e15_S_m2": {"(001)": 0.0631, "(100)": 0.263, "(010)": 0.222, "(110)": 0.256, "(101)": 0.258, "(011)": 0.218, "(111)": 0.252}}}, "at_0_K": {"Hall_coefficient_1e-10_m3_C": {"r²SCAN": {"equal_mean_free_paths": {"field along a": 2.13, "field along b": 0.471, "field along c": 4.39, "mean": 2.33}, "equal_relaxation_times": {"field along a": 3.33, "field along b": -0.82, "field along c": 4.64, "mean": 2.38}}}, "largest_change_of_a_component_with_finer_meshes_and_sheets_in_r²SCAN": {"equal_mean_free_paths": {"1e-10_m3_C": 0.013, "percent_of_the_largest_component": 0.3}, "equal_relaxation_times": {"1e-10_m3_C": 0.025, "percent_of_the_largest_component": 0.5}}}, "copper_calculated_likewise": {"Hall_coefficient_at_295_K_1e-10_m3_C": {"with_the_phonons'_scattering": {"r²SCAN": -0.399, "PBEsol": -0.389, "RPBE": -0.477}, "equal_mean_free_paths": {"r²SCAN": -0.357, "PBEsol": -0.358, "LAK": -0.35, "HSE06": -0.375}, "equal_relaxation_times": {"r²SCAN": -0.452, "PBEsol": -0.453, "LAK": -0.444, "HSE06": -0.472}}, "transverse_magnetoresistance_at_100_T_nm_percent": {"r²SCAN": 0.027, "PBEsol": 0.027, "LAK": 0.027, "HSE06": 0.028}}, "structure_in_r²SCAN": {"conventional_cell": {"lengths_A": [4.083, 4.5464, 18.454], "angles_deg": [90.0, 90.0, 90.0]}, "primitive_vectors_A": [[-2.0415, 2.2732, 9.227], [2.0415, -2.2732, 9.227], [2.0415, 2.2732, -9.227]], "fractional_sites": [["Ca", 0.0, 0.0, 0.0], ["Ca", 0.1863, 0.6863, 0.5], ["Ca", 0.8137, 0.3137, 0.5], ["Al", 0.4314, 0.4314, 0.0], ["Al", 0.5686, 0.5686, 0.0], ["Si", 0.3562, 0.8562, 0.5], ["Si", 0.6438, 0.1438, 0.5]]}, "notes_on_the_results": {"doubts": ["For a field along at least one axis, the Hall coefficient's sign depends on the scattering.", "In r²SCAN its ρλ differs 12-fold between directions, so a polycrystal's Hall coefficient can lie far from this mean."]}, "run_times": ["r²SCAN relaxation of the crystal, with a search for lower electronic states, in our DFT code (7 atoms): 766 s on 32 vCPUs (AMD EPYC).", "r²SCAN Fermi sheets at 295 K, with their orbits in a magnetic field, in our DFT code (7 atoms): 62 s on 16 vCPUs (AMD EPYC).", "r²SCAN Fermi sheets at 0 K, with their orbits in a magnetic field, in our DFT code, 2 runs (7 atoms): 145 to 155 s each on 16 vCPUs (Intel Xeon).", "PBEsol Fermi sheets at 295 K, with their orbits in a magnetic field, in our DFT code (7 atoms): 45 s on 16 vCPUs (AMD EPYC).", "LAK Fermi sheets at 295 K, with their orbits in a magnetic field, in our DFT code (7 atoms): 79 s on 16 vCPUs (Intel Xeon).", "HSE06 Fermi sheets at 295 K, with their orbits in a magnetic field, in our DFT code (7 atoms): 222 s on 16 vCPUs (AMD EPYC 9755).", "r²SCAN Fermi sheets at 295 K, for the sum over their triangles, in our DFT code (7 atoms): 135 s on 16 vCPUs (Intel Xeon).", "PBEsol Fermi sheets at 295 K, for the sum over their triangles, in our DFT code (7 atoms): 125 s on 16 vCPUs (Intel Xeon).", "LAK Fermi sheets at 295 K, for the sum over their triangles, in our DFT code (7 atoms): 121 s on 16 vCPUs (AMD EPYC).", "HSE06 Fermi sheets at 295 K, for the sum over their triangles, in our DFT code (7 atoms): 174 s on 16 vCPUs (AMD EPYC).", "r²SCAN Fermi sheets at 0 K, for the sum over their triangles, in our DFT code (7 atoms): 293 s on 16 vCPUs (Intel Xeon)."]}